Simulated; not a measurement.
{"formula": "RbCeNiF6", "space_group": "P-31c", "property": "Bader charges", "method": {"name": "r²SCAN+U (U = 1 eV on Ce and 2.4 eV on Ni), with Bader's analysis of the density", "program": "our DFT code", "known_error": "In our tests on over 100 crystals, our DFT code's and VASP's mean charges of an element differed by 0.01 e in the median, and by about 0.3 e at most, in perchlorates, where our DFT code's match a calculation with all the electrons."}, "notes": ["A Bader charge is not an oxidation state: in a salt it's usually smaller, and in an alloy it also counts how the atoms share the space.", "Our own script averages the atoms' charges, and gives any maximum of the density on a bond between two like atoms of a non-metal or metalloid to those atoms.", "The remaining notes are on the crystal's structure and ground state.", "In our tests on five chlorides and bromides, the gap in r²SCAN with a U was up to 1.5 eV too narrow. We have tested no fluoride, whose gap may be several eV too narrow.", "r²SCAN+U can choose the wrong magnetic order, or give one to a crystal that really has none."], "caution": "The crystal's structure or ground state is in some doubt; see the notes after the results.", "values": {"mean_charges_e": {"Rb": 0.93, "Ce": 2.32, "Ni": 1.48, "F": -0.79}, "mean_basin_volumes_Å3": {"Rb": 27.6, "Ce": 19.1, "Ni": 8.9, "F": 17.3}}, "structure": {"cell": {"a": 5.839, "c": 11.675}, "sites": [["Rb", "2b", 0, 0, 0], ["Ce", "2c", "1/3", "2/3", 0.25], ["Ni", "2d", "2/3", "1/3", 0.25], ["F", "12i", 0.0369, 0.3912, 0.6527]], "relaxed_in": "r²SCAN+U (U = 1 eV on Ce and 2.4 eV on Ni)", "starting_structure": "a calculated one from the Alexandria database"}, "ground_state": {"method": "r²SCAN+U", "program": "our DFT code", "energy_above_hull_meV_per_atom": 132, "magnetic_order": "ferromagnetic", "kind_of_order_is_decided_in_this_method": false}, "notes_on_the_results": {"notes": ["The basins leave out 8% of the cell, where the density is under 0.001 electrons per bohr³.", "The remaining notes are on the crystal's structure and ground state.", "The magnetic order is undecided, since the lowest states are too close to rank with confidence."]}, "run_times": {"this_property": ["Our DFT code, r²SCAN+U single point with Bader charges (18 atoms, 150 k-points, spin-polarised): 42 s on 16 vCPUs (Intel Xeon)."]}}